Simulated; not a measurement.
{"step": "CH3C(O)2CHC(CH3)O* → acac* + O*", "abbreviations": {"acac": "acetylacetonate, C5H7O2"}, "face": "Ru(0001)", "about": "Part of a network of reactions for the thermal atomic layer deposition of Ru on itself. The slab was cut from the crystal at rev-vdW-DF2's lattice (a = 2.711, c = 4.276 Å), and is 6.4 Å thick, with its lowest 50% of atoms held. In rev-vdW-DF2's tests of this slab with Cl, CO and an adatom, a finer k-mesh than the energies' moved an energy of adsorption by up to 0.01 eV (0.5%), a wider cell (where the site was the same) by 0.01 eV (0.6%), and more held layers by 0.07 eV (3.3%), where the percentages are of those energies' mean size.", "method": "Plane-wave PAW DFT in our DFT code. rev-vdW-DF2 made the structures and vibrations, from starts that learned potentials proposed, and r²SCAN+rVV10, optB88-vdW and RPBE are single points on those structures. optB88-vdW is close kin to rev-vdW-DF2, so their agreement shows little, and RPBE has no dispersion, so it binds large fragments too weakly. A star marks what is adsorbed. Each fragment is alone in its cell on a clean face, where a film that grows is crowded and rough. Energies are electronic, with no zero-point energy unless they say so. The slab is Ru64, with its lowest 32 atoms held, in a cell of 1.02 nm² by 25 Å, with a dipole correction. Its k-mesh is 2×2 shifted for structures and 3×3 shifted for energies, which are extrapolated from a Gaussian smearing of 0.2 eV. Each energy had a search for lower electronic states. rev-vdW-DF2's also tested for a magnet, and the other methods have spin only where it found one. Wavenumbers are with the slab held still, so by the reduced mass the stretch of a bond to one of its atoms is too low, by up to about half where that atom is much the lighter. Reactants and products are each at their lowest found, and apart, from runs that aren't among those timed here. Atoms count as bonded within 1.22 times the sum of their covalent radii plus 0.1 Å, and hollows of different stacking aren't told apart.", "search": "The learned potential PET-MAD began 18 scans and 40 guesses with the bonds half made, and refined the lowest, which it also tried at 24 other places. Another learned potential climbed from 32 copies of the lowest tops. DFT tried 4 of the lowest paths, and a lower one may exist. Moves between sites and conformers are taken to be faster than the step. One calculator jumped between all these structures, which is the likely cause of any warning on its trajectory's energy.", "known_errors": ["Against 15 barriers of small molecules on Ru, Rh, Ir and NiAl, derived from measurements (three are those of functionals that match molecular beams, one of them RPBE), the mean absolute error was 0.41 eV (46% of the mean size) in rev-vdW-DF2, 0.50 (55%) in r²SCAN+rVV10, 0.35 (39%) in optB88-vdW and 0.16 (18%) in RPBE. On average rev-vdW-DF2 put the 7 from the gas 0.56 eV (77%) too low, the 5 splittings on the surface 0.29 eV (31%) too low and the 3 recombinations 0.28 eV (22%) too high. In rev-vdW-DF2, 29 differences between them of over 0.2 eV (0.87 on average) were 58% off, and 86% had the right sign. So rev-vdW-DF2 missed our pass mark (0.2 eV and 25%, with differences under 50% off and 85% right in sign). RPBE met it. Trends between faces are barely tested. No measured case had a halogen, a precursor or a large ligand, or was on Mo or a silicide.", "A random 162 steps were searched again on PET-MAD alone, about three times as hard and from another seed. In rev-vdW-DF2 its top was over 0.1 eV lower (about 14% of a typical barrier) in 24, and that much higher in 11. Only 10 of the lower ones were converged saddles that lead to the products, and those were at most 0.5 eV lower.", "As a test of the program alone, VASP made r²SCAN+rVV10 single points on the same structures for 1099 steps of smaller fragments without spin. Its barriers differed from our DFT code's by a mean 0.004 eV (0.6% of their mean size), and by at most 0.03."], "outcome": "The top is a saddle that was converged on DFT's forces, with a negative curvature along its mode. DFT relaxations from its two sides gave the structures before and after it. Those could stop at 0.05 eV/Å, so either may be a shelf and no true minimum.", "top_above_the_reactants_eV": {"rev-vdW-DF2": 0.2, "r²SCAN+rVV10": 0.2, "optB88-vdW": 0.19, "RPBE": 0.23, "range": "0.04 eV, 20% of their mean size (0.01 eV without RPBE)"}, "reaction_energy_eV": {"rev-vdW-DF2": -1.17, "r²SCAN+rVV10": -1.23, "optB88-vdW": -1.15, "RPBE": -0.95, "range": "0.28 eV, 25% of their mean size (0.08 eV without RPBE)", "signs": "agree"}, "rates": {"about": "By transition-state theory, at kT/h over the highest in free energy of the top and the two sides, with no tunnelling, diffusion or count of equivalent paths. Where two fragments meet, a constant is per site, and is to be multiplied by both coverages. The adsorbate's atoms vibrate harmonically on a rigid slab, with imaginary modes and those under 50 cm⁻¹ raised to that, which understates the entropy of what is loosely bound.", "°C": [200, 300, 400], "forward": {"rev-vdW-DF2_zero_point_change_to_the_top_eV": -0.03, "rev-vdW-DF2_prefactor_over_the_top_at_300_°C_per_s": "2.2e+13", "log10_rate_constant_per_s": {"rev-vdW-DF2": [11.5, 11.9, 12.2], "r²SCAN+rVV10": [11.5, 11.9, 12.1], "optB88-vdW": [11.6, 12.0, 12.2], "RPBE": [11.1, 11.6, 11.9], "range": [0.5, 0.4, 0.3], "range_without_RPBE": [0.1, 0.1, 0.1]}}, "backward": {"rev-vdW-DF2_zero_point_change_to_the_top_eV": -0.02, "rev-vdW-DF2_prefactor_over_the_top_at_300_°C_per_s": "2.2e+13", "log10_rate_constant_per_s": {"rev-vdW-DF2": [-1.1, 1.4, 3.2], "r²SCAN+rVV10": [-1.8, 0.9, 2.8], "optB88-vdW": [-0.8, 1.7, 3.5], "RPBE": [0.9, 3.1, 4.6], "range": [2.7, 2.2, 1.8], "range_without_RPBE": [1.0, 0.8, 0.7]}}}, "in_rev-vdW-DF2": {"apart": {"CH3C(O)2CHC(CH3)O*": "O to 1 Ru (×3); C to 1 Ru", "acac*": "C to 1 Ru (×2); O to 2 Ru (×2); C to 2 Ru", "O*": "O to 3 Ru"}, "along_the_path": {"before": {"eV_against_the_top_on_the_structures_mesh": -0.04, "parting_C9–O15_Å": 1.51, "bonded": "O to 1 Ru (×2); C to 1 Ru; O to 2 Ru"}, "top": {"eV_against_the_top_on_the_structures_mesh": 0.0, "parting_C9–O15_Å": 1.71, "bonded": "O to 1 Ru (×2); C to 1 Ru; O to 2 Ru"}, "after": {"eV_against_the_top_on_the_structures_mesh": -0.82, "parting_C9–O15_Å": 2.98, "bonded": "O to 1 Ru (×2); C to 2 Ru; H to 1 Ru; O to 3 Ru"}}, "at_the_top": {"bonds_to_the_slab_Å": {"O6–Ru(s)": [2.07], "C7–Ru(s)": [2.17], "O14–Ru(s)": [2.05], "O15–Ru(s)": [2.04, 2.1]}, "own_bonds_Å": {"C1–C5": 1.51, "C5–O6": 1.31, "C5–C7": 1.44, "C7–C9": 1.52, "C9–C10": 1.51, "C9–O14": 1.32, "C9–O15": 1.71}, "bader_charge_e": -1.38, "bader_charges_e": {"C1": 0.0, "C5": 0.67, "O6": -1.07, "C7": -0.17, "C9": 0.89, "C10": 0.04, "O14": -1.07, "O15": -0.86}, "work_function_eV": {"clean": 5.3, "with_it": 4.48}, "d_band_centre_of_the_bonded_atoms_when_clean_eV": -1.46, "largest_move_of_a_slab_atom_Å": 0.16, "wavenumbers_cm-1": "313i 78 101 109 121 157 198 226 268 280 284 343 364 399 456 483 523 552 565 612 766 872 943 960 977 993 1021 1125 1196 1237 1282 1324 1338 1347 1410 1416 1428 1432 2674 2903 2949 2956 3026 3058 3074", "structure_Å": "C1 0.00 0.00 3.05; H2 -0.75 0.79 3.00; H3 0.26 -0.19 4.11; H4 -0.42 -0.94 2.66; C5 1.27 0.33 2.31; O6 2.06 -0.68 2.07; C7 1.76 1.66 2.06; H8 2.88 1.73 2.11; C9 1.10 2.96 2.50; C10 0.63 3.15 3.92; H11 1.52 3.23 4.57; H12 0.06 4.09 3.98; H13 0.00 2.32 4.28; O14 1.71 4.03 2.03; O15 -0.33 2.74 1.57; Ru(s) 2.07 -0.73 0.00; Ru(s) 0.73 1.62 0.15; Ru(s) 2.07 4.03 0.01; Ru(s) -0.66 4.02 0.02"}}, "run_times": ["a search for a fragment's poses with the learned potential PET-MAD (79 atoms): 256 s on 16 vCPUs (AMD EPYC).", "a search for a step's saddles with the learned potential PET-MAD (79 atoms): 812 s on 16 vCPUs (AMD EPYC).", "rev-vdW-DF2 search for a saddle and its ends in our DFT code, with the learned potential PET-MAD choosing the steps, 2 runs (79 atoms): 232 to 631 s each on 16 vCPUs (AMD EPYC).", "rev-vdW-DF2 relaxation of a slab in our DFT code (64 atoms): 29 s on 16 vCPUs (AMD EPYC).", "rev-vdW-DF2 single point on a slab in our DFT code, with a search for lower electronic states, 3 runs (64 to 79 atoms): 18 to 319 s each on 16 vCPUs (AMD EPYC).", "r²SCAN+rVV10 single point on a slab in our DFT code, with a search for lower electronic states, 2 runs (64 to 79 atoms): 115 to 175 s each on 16 vCPUs (AMD EPYC).", "optB88-vdW single point on a slab in our DFT code, with a search for lower electronic states, 2 runs (64 to 79 atoms): 35 to 60 s each on 16 vCPUs (AMD EPYC).", "RPBE single point on a slab in our DFT code, with a search for lower electronic states, 2 runs (64 to 79 atoms): 31 to 38 s each on 16 vCPUs (AMD EPYC).", "searches for saddles and their ends with a learned potential, and not DFT (79 atoms): 30 s on one shared H100.", "rev-vdW-DF2 force constants of an adsorbate by finite differences in our DFT code, 3 runs (79 atoms): 380 to 513 s each on 16 vCPUs (AMD EPYC)."]}